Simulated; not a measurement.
{"material": "amorphous Si₉₃O₇ at 2.376 g/cm³", "nominal_atomic_percent": {"O": 7.0, "Si": 93.0}, "how_its_cells_were_made": "Learned potentials (NEPs) cooled 6 melts of about 100 atoms (starting temperature 1900 to 2200 K) at 3.3 to 14 K/ps, at the stated density. Of several coolings of each, the amorphous one of lowest energy was annealed by the learned potential PET-MAD. The amorphous ones were 6 from NEP89. VASP, in r²SCAN+rVV10 without spin, then relaxed each glass's atoms at 0 K. Springs hindered gas molecules from forming while it was hot. The density is an input. So fast a quench leaves far more dangling bonds than a real film has, and the composition may really crystallise or unmix.", "cell": "Number 6 of 6. One cell's values scatter about the glass's.", "atoms_in_the_cell": {"O": 7, "Si": 93}, "structure": {"method": "A learned potential's quench, last relaxed in r²SCAN+rVV10 by our DFT code.", "cubic_cell_side_angstrom": 12.394, "positions_angstrom": {"O": [[11.78, 3.59, 1.89], [11.02, 1.01, 2.07], [0.56, 5.6, 3.21], [12.03, 5.95, 0.8], [10.36, 5.68, 2.78], [1.1, 7.88, 1.83], [8.54, 0.44, 1.81]], "Si": [[10.41, 8.6, 1.88], [7.75, 0.05, 6.78], [6.08, 3.11, 10.36], [5.25, 4.63, 3.62], [11.18, 10.56, 0.97], [10.54, 7.49, 5.6], [0.64, 10.09, 8.23], [1.86, 2.83, 5.34], [4.1, 0.39, 7.24], [12.13, 3.64, 5.93], [7.59, 4.55, 6.89], [11.25, 2.81, 7.93], [5.82, 1.31, 3.64], [2.25, 3.59, 8.7], [11.76, 5.17, 2.19], [6.97, 9.91, 1.96], [8.77, 7.83, 0.26], [3.16, 9.21, 10.92], [1.75, 3.18, 10.94], [6.39, 0.83, 10.35], [11.73, 2.24, 2.85], [11.02, 9.27, 4.12], [0.76, 6.32, 10.17], [1.53, 1.53, 3.47], [2.21, 1.7, 7.29], [10.04, 11.71, 9.53], [10.38, 2.74, 4.71], [3.2, 10.33, 0.61], [10.37, 4.93, 8.4], [2.37, 5.4, 11.55], [4.55, 10.19, 9.36], [3.17, 6.31, 6.38], [5.31, 7.23, 6.71], [11.54, 11.98, 6.28], [7.71, 9.83, 12.09], [9.85, 3.69, 11.79], [10.0, 7.73, 10.68], [4.04, 6.96, 10.83], [9.94, 10.38, 11.44], [7.62, 7.62, 3.08], [8.26, 3.89, 10.05], [2.37, 7.81, 4.85], [8.35, 8.08, 9.01], [3.65, 1.71, 2.45], [4.58, 4.01, 8.82], [9.2, 8.84, 6.99], [0.68, 0.09, 7.93], [8.59, 4.27, 4.81], [1.71, 6.76, 2.89], [1.08, 11.14, 1.29], [4.41, 8.52, 3.98], [3.8, 0.25, 0.6], [10.94, 5.49, 10.56], [5.07, 7.06, 0.58], [12.0, 2.11, 11.45], [12.19, 7.62, 0.85], [7.01, 12.26, 2.16], [5.28, 6.27, 8.92], [3.86, 10.47, 7.06], [5.52, 3.44, 6.76], [6.89, 9.82, 9.81], [6.01, 3.1, 0.27], [8.92, 3.0, 8.0], [2.8, 1.09, 11.08], [5.5, 9.44, 5.83], [9.36, 6.29, 3.96], [9.66, 0.64, 5.53], [1.45, 5.75, 7.97], [5.88, 1.24, 6.03], [4.79, 9.1, 1.77], [12.3, 8.31, 11.01], [6.02, 0.72, 0.26], [7.56, 5.87, 8.9], [3.77, 4.25, 5.4], [7.97, 4.0, 1.15], [7.73, 10.29, 5.77], [2.0, 11.65, 3.39], [11.59, 1.08, 9.41], [3.21, 5.81, 1.31], [0.39, 10.72, 4.76], [4.35, 0.13, 9.56], [1.06, 10.2, 10.48], [4.28, 3.82, 1.66], [5.88, 6.74, 4.4], [7.79, 11.93, 9.07], [11.8, 5.8, 6.75], [0.84, 12.36, 11.71], [7.14, 3.29, 3.33], [9.41, 11.02, 4.22], [7.27, 6.29, 1.14], [9.97, 12.15, 2.18], [10.78, 10.36, 7.77], [1.8, 9.61, 6.27]]}}, "density": {"method": "It's an input.", "g_per_cm3": 2.38}, "pressure": {"method": "The static pressure at that density, in r²SCAN+rVV10 by our DFT code.", "known_error": "It was within 1.5 GPa of VASP's in 19 films. It depends on the quench, and isn't a prediction of a deposited film's stress.", "gpa": 1.4}, "thermal_conductivity": {"method": "Calculated by the harmonic theory of Allen and Feldman, in r²SCAN+rVV10 without spin, by our plane-wave PAW DFT code. That relaxed the cell's atoms again at its volume, to 0.003 eV/Å, and found its force constants by perturbation theory, at 500 eV and the k-point (¼, ¼, ¼). They were interpolated to 4×4×4 wavevectors. The long-ranged forces of the Born charges are left out in this cell, where the filled and empty levels at that k-point, which may be a defect's, lie within 0.5 eV, and the levels there are smeared by 0.05 eV. A mode's diffusivity sums its couplings to the others by the heat flux, and we gave that sum's delta function a Gaussian's standard deviation of 1.1 meV, which is four spacings of the lower half of the modes. The modes have Bose–Einstein statistics, and the structure is frozen at every temperature. Anharmonicity, the long free paths of sound waves, any electrons' heat and a film's interfaces are left out.", "known_error": "It failed its check, and can read far too low. For 17 films of silicon nitride, silicon and carbon at room temperature, it gave a median 0.7 of the measured value, and 0.4 to 1.0 for eight in ten. It told them apart no better than one constant does. Hydrogenated silicon came out at a third of the measured value, and a bulk diamond-like carbon at under a tenth. Three carbon films read 0.8 to 1.5 at room temperature, and 0.4 to 0.9 at 100 K.", "cautions": ["Some of these results are doubtful; see the notes after them."], "at_300_k_w_per_m_k": 0.699, "along_x_y_and_z_at_300_k_w_per_m_k": [0.719, 0.676, 0.701], "by_temperature_w_per_m_k": {"100 K": 0.423, "150 K": 0.552, "200 K": 0.627, "250 K": 0.671, "300 K": 0.699, "400 K": 0.729, "500 K": 0.745, "600 K": 0.754}, "notes_on_the_results": {"cautions": ["In this cell, halving or doubling the Gaussian changes the value at 100 K by 14%."]}}, "run_times": ["r²SCAN+rVV10 relaxation, perturbation theory and Allen–Feldman sums in our DFT code (100 atoms): 1,476 s on 16 vCPUs (AMD EPYC)."]}